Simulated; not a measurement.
{"material": "amorphous SiO₂/largely crystalline HfO₂ with an oxide layer of 75% Sn and 25% Ti", "family": "dipole layers between amorphous silica and largely crystalline hafnia", "design": {"dopant": "Ti", "codopant": "Sn", "share": 75}, "added_cations_1e14_per_cm2": {"Sn": 5.44, "Ti": 1.81}, "method": "Learned potentials made this structure. NEP89 quenched the two films, and PET-MAD relaxed them, and then, with every mass set to 25 u, melted the middle of the stack at 5000 K, held it at 3200 K for 4.5 ps, cooled it to 1400 K in 9 ps and then to 100 K, and relaxed it. r²SCAN at 500 eV (PAW, Γ point, dipole correction) then relaxed it for up to 12 steps, towards 0.12 eV/Å. Atoms tagged 0 stayed where the potentials put them, and those tagged 2 moved as one body. The undoped stacks' and crystalline oxides' values were calculated beforehand in the DFT code, with the same PAW files. A threshold shift is the vacuum step of a blank, which is the same stack with a layer of HfO₂, less this stack's.", "check_against_measurements": "This method missed its check: for six elements, differences between mean shifts were 0.32 V off, where 0.25 was allowed and predicting no change gives 0.44. That supports a large change's direction, and not its size. The other quantities are unchecked. No measured shift was compared for Sn. Measured with Ti alone, in other stacks: about +0.25 V for 1 nm of its oxide (Maeng et al., Applied Physics Letters 96, 082905, 2010).", "limits": "There is no silicon channel, gate metal or fixed charge, and the layer was put at the interface by hand. The potentials have no explicit long-range electrostatics. PET-MAD's energies favour large dipoles more than r²SCAN's do, so it probably exaggerates differences between layers. The slab's free faces can set its gap. The melt's height is fixed by an assumed volume for each oxide, which the added thickness mostly repeats.", "note": "This is one small glass. Its step scatters from glass to glass by 0.6 to 1.2 V, depending on the layer, so only the mean of many is a prediction. A state's shares are as the DFT code divides it among the atoms, and another division would give other shares.", "zero_of_the_shifts": "The blank only adds HfO₂ to HfO₂, which should shift nothing, yet its vacuum step lies 0.26 ± 0.05 V from that of the stack with no layer, for an unknown cause. So the zero of these shifts is unsure by about that much, and those from the blank were mostly more negative than the measured ones. This layer's mean shift is negative from the blank and positive from the stack with no layer, so the calculation doesn't show which way it moves a threshold.", "threshold_shift_of_all_cells_V": {"mean": -0.177, "standard_error": 0.064, "cells": 120, "mean_from_the_stack_with_no_layer": 0.059}, "r2SCAN": {"vacuum_step_hafnia_less_silica_eV": -1.606, "slab_gap_eV": 2.859, "highest_filled_state_shares": {"Si": 0.0, "O": 0.94, "Hf": 0.04, "Sn": 0.02, "Ti": 0.0}, "lowest_empty_state_shares": {"Si": 0.0, "O": 0.55, "Hf": 0.09, "Sn": 0.3, "Ti": 0.06}, "threshold_shift_V": 0.133, "largest_force_left_eV_per_angstrom": 0.118, "dopants": {"Sn": {"effective_coordination_number": 5.04, "oxygen_bond_angstrom": 2.045, "share_of_its_oxygens_on_Si": 0.12, "share_of_its_oxygens_on_Hf": 0.83}, "Ti": {"effective_coordination_number": 3.83, "oxygen_bond_angstrom": 1.833, "share_of_its_oxygens_on_Si": 0.14, "share_of_its_oxygens_on_Hf": 0.57}}, "Si_O_Si_bridges": 44, "oxygens_on_one_Si": 8, "O_O_bonds": 0}, "structure_from_the_learned_potentials": {"cell_angstrom": [10.5, 10.5, 29.0], "elements": "Si Si O O O O O Si O O Si O O O Si O O O Si O O Si Si O O O O Si O O O O Si O Si O Si O Si O O O O O Si O Si Si Si O O Si Si O O O O O O Si O O O O O Si O Si Si O Si O O O O Hf O Hf Hf Hf O O O O O O Hf Hf Hf O O O Hf Hf Hf O O O O O Hf O O O O Hf Hf O O Hf O Hf O O O Hf Hf O O O Hf Hf O O Hf O Hf Hf O Hf O Hf O O O O O O O O O O O O O O O Sn O O O O Ti O O O O O O O O Sn Sn Sn Sn Ti O Sn", "tags": "000111010100000011001001000110110001111011011111100000000101101100010110222122122112112112122112112122221111222212121212121111222122111111112222111111111111111111111111", "positions_angstrom": [[7.484, 8.54, 6.109], [7.099, 0.85, 6.097], [1.597, 6.34, 5.766], [4.942, 9.835, 11.95], [8.162, 5.167, 11.778], [7.685, 8.789, 10.997], [4.735, 9.194, 8.775], [0.854, 10.239, 12.069], [6.748, 2.186, 5.231], [9.923, 3.063, 11.326], [2.865, 2.581, 6.234], [6.34, 3.605, 7.342], [8.898, 7.745, 6.156], [1.711, 3.65, 5.797], [1.023, 4.974, 6.408], [5.766, 0.5, 6.997], [4.048, 1.093, 17.874], [9.64, 5.852, 17.117], [5.43, 6.338, 5.872], [4.28, 2.982, 5.594], [8.36, 0.768, 11.388], [6.027, 9.98, 8.248], [9.657, 0.68, 7.928], [10.491, 5.589, 12.401], [5.428, 6.012, 7.488], [2.886, 7.628, 7.723], [1.308, 4.886, 8.01], [4.427, 3.397, 11.779], [1.532, 6.487, 10.231], [9.919, 5.189, 6.216], [6.718, 0.237, 9.481], [10.185, 0.092, 13.176], [6.574, 5.019, 8.124], [10.076, 2.051, 8.722], [5.82, 3.424, 5.801], [1.688, 2.848, 10.03], [8.048, 10.166, 10.221], [4.281, 1.894, 12.385], [1.955, 7.718, 11.199], [6.456, 7.503, 5.443], [3.503, 0.911, 10.123], [9.918, 5.054, 9.814], [7.07, 8.876, 7.657], [0.715, 8.64, 11.761], [8.634, 0.592, 12.972], [6.499, 4.99, 9.718], [9.674, 4.676, 11.357], [3.802, 0.478, 11.705], [6.619, 5.167, 11.312], [3.097, 2.569, 7.833], [2.08, 8.963, 5.637], [1.762, 10.338, 6.468], [2.645, 7.499, 6.119], [8.332, 1.097, 7.117], [2.472, 10.2, 7.911], [7.482, 9.965, 5.297], [10.321, 6.966, 8.167], [2.682, 8.733, 10.155], [4.007, 6.961, 5.429], [0.596, 5.874, 9.088], [2.395, 0.071, 12.466], [2.395, 1.121, 5.713], [9.228, 10.095, 9.085], [4.198, 3.37, 10.152], [0.201, 0.15, 6.797], [9.241, 6.435, 7.046], [7.943, 5.784, 7.737], [0.244, 2.168, 10.224], [3.154, 8.936, 8.645], [5.835, 6.511, 11.887], [3.127, 2.38, 9.453], [5.884, 4.93, 5.145], [5.619, 4.181, 21.839], [5.621, 7.682, 21.832], [8.146, 0.688, 22.033], [2.494, 7.663, 19.229], [8.143, 7.686, 22.03], [4.362, 0.681, 23.416], [7.909, 2.39, 18.587], [9.612, 4.184, 23.428], [2.892, 7.678, 22.023], [0.384, 2.622, 15.56], [7.984, 7.509, 18.873], [0.372, 0.694, 21.835], [1.032, 7.182, 18.112], [7.072, 9.476, 20.182], [4.364, 4.18, 23.422], [8.019, 5.618, 18.234], [5.097, 4.481, 19.728], [5.652, 2.434, 23.796], [6.722, 5.965, 16.552], [0.368, 4.182, 21.845], [9.612, 7.685, 23.417], [6.402, 8.582, 12.521], [0.502, 4.338, 19.706], [3.213, 2.427, 23.851], [1.724, 9.377, 20.159], [1.356, 2.436, 20.098], [0.404, 9.436, 23.779], [5.99, 2.599, 15.688], [1.781, 9.432, 22.312], [0.37, 7.68, 21.834], [2.896, 0.685, 22.026], [3.214, 9.43, 23.837], [1.709, 5.845, 20.211], [0.472, 0.38, 19.621], [8.082, 9.607, 18.319], [5.771, 9.965, 15.702], [8.463, 5.94, 23.85], [9.616, 0.686, 23.42], [5.623, 0.692, 21.837], [1.776, 2.432, 22.325], [7.827, 7.381, 13.876], [5.652, 9.433, 23.784], [6.682, 2.443, 20.224], [7.028, 5.934, 22.321], [5.397, 4.339, 16.372], [8.144, 4.185, 22.042], [7.442, 10.08, 13.588], [3.214, 5.934, 23.848], [6.003, 7.755, 19.688], [7.031, 9.436, 22.32], [6.052, 8.419, 17.659], [9.041, 4.199, 19.386], [7.06, 1.025, 15.339], [9.1, 1.063, 19.397], [4.361, 7.679, 23.411], [1.776, 5.929, 22.324], [8.465, 9.435, 23.848], [10.424, 7.939, 16.678], [0.403, 5.936, 23.796], [7.028, 2.436, 22.327], [6.477, 4.105, 18.274], [2.903, 7.333, 12.424], [10.073, 9.477, 18.362], [1.283, 1.065, 17.875], [1.162, 3.882, 17.88], [8.416, 8.547, 16.485], [0.077, 7.063, 14.865], [8.573, 3.442, 16.966], [8.464, 2.434, 23.855], [5.652, 5.933, 23.788], [0.404, 2.431, 23.798], [2.893, 4.181, 22.039], [9.174, 4.759, 14.674], [3.495, 4.517, 12.447], [6.634, 0.755, 18.214], [4.211, 6.17, 13.29], [8.334, 1.799, 13.99], [4.406, 5.243, 15.004], [4.557, 9.482, 19.513], [4.324, 6.451, 19.454], [9.98, 4.154, 16.158], [0.67, 9.572, 15.758], [3.086, 8.436, 17.44], [8.597, 0.763, 16.701], [5.964, 3.88, 12.025], [0.51, 0.68, 10.797], [5.26, 7.765, 14.172], [3.992, 4.075, 17.814], [4.059, 2.611, 19.944], [4.51, 9.719, 17.322], [6.722, 7.808, 15.641], [2.683, 2.561, 18.309], [5.246, 0.91, 19.788], [9.434, 6.305, 13.773], [6.708, 5.809, 20.158], [0.103, 0.826, 16.202]]}, "structure_after_r2SCAN": {"cell_angstrom": [10.5, 10.5, 29.0], "elements": "Si Si O O O O O Si O O Si O O O Si O O O Si O O Si Si O O O O Si O O O O Si O Si O Si O Si O O O O O Si O Si Si Si O O Si Si O O O O O O Si O O O O O Si O Si Si O Si O O O O Hf O Hf Hf Hf O O O O O O Hf Hf Hf O O O Hf Hf Hf O O O O O Hf O O O O Hf Hf O O Hf O Hf O O O Hf Hf O O O Hf Hf O O Hf O Hf Hf O Hf O Hf O O O O O O O O O O O O O O O Sn O O O O Ti O O O O O O O O Sn Sn Sn Sn Ti O Sn", "tags": "000111010100000011001001000110110001111011011111100000000101101100010110222122122112112112122112112122221111222212121212121111222122111111112222111111111111111111111111", "positions_angstrom": [[7.484, 8.54, 6.109], [7.099, 0.85, 6.097], [1.597, 6.34, 5.766], [4.948, 9.825, 11.897], [8.178, 5.138, 11.768], [7.687, 8.748, 10.925], [4.735, 9.194, 8.775], [0.87, 10.24, 12.041], [6.748, 2.186, 5.231], [9.945, 3.04, 11.32], [2.865, 2.581, 6.234], [6.34, 3.605, 7.342], [8.898, 7.745, 6.156], [1.711, 3.65, 5.797], [1.023, 4.974, 6.408], [5.766, 0.5, 6.997], [3.928, 1.02, 17.661], [9.609, 5.804, 17.022], [5.43, 6.338, 5.872], [4.28, 2.982, 5.594], [8.4, 0.728, 11.332], [6.027, 9.98, 8.248], [9.657, 0.68, 7.928], [10.526, 5.572, 12.344], [5.428, 6.012, 7.488], [2.886, 7.628, 7.723], [1.308, 4.886, 8.01], [4.449, 3.368, 11.743], [1.522, 6.484, 10.214], [9.919, 5.189, 6.216], [6.73, 0.241, 9.47], [10.209, 0.125, 13.157], [6.574, 5.019, 8.124], [10.076, 2.051, 8.722], [5.82, 3.424, 5.801], [1.712, 2.855, 10.031], [8.06, 10.134, 10.172], [4.282, 1.877, 12.37], [1.922, 7.72, 11.171], [6.456, 7.503, 5.443], [3.499, 0.898, 10.105], [9.911, 5.032, 9.792], [7.07, 8.876, 7.657], [0.687, 8.648, 11.734], [8.641, 0.574, 12.913], [6.518, 4.949, 9.713], [9.686, 4.647, 11.331], [3.806, 0.467, 11.675], [6.635, 5.127, 11.298], [3.097, 2.569, 7.833], [2.08, 8.963, 5.637], [1.762, 10.338, 6.468], [2.645, 7.499, 6.119], [8.332, 1.097, 7.117], [2.472, 10.2, 7.911], [7.482, 9.965, 5.297], [10.321, 6.966, 8.167], [2.67, 8.736, 10.152], [4.007, 6.961, 5.429], [0.587, 5.866, 9.077], [2.411, 0.048, 12.449], [2.395, 1.121, 5.713], [9.248, 10.065, 9.056], [4.248, 3.332, 10.121], [0.201, 0.15, 6.797], [9.241, 6.435, 7.046], [7.943, 5.784, 7.737], [0.271, 2.164, 10.208], [3.154, 8.936, 8.645], [5.835, 6.472, 11.835], [3.142, 2.371, 9.439], [5.884, 4.93, 5.145], [5.534, 4.11, 21.63], [5.536, 7.611, 21.623], [8.062, 0.617, 21.824], [2.464, 7.608, 19.058], [8.059, 7.615, 21.821], [4.278, 0.61, 23.207], [7.864, 2.331, 18.39], [9.527, 4.113, 23.219], [2.808, 7.607, 21.814], [0.393, 2.606, 15.344], [7.883, 7.439, 18.689], [0.287, 0.623, 21.626], [1.0, 7.14, 17.963], [6.969, 9.423, 19.981], [4.279, 4.108, 23.213], [7.95, 5.542, 18.055], [5.037, 4.384, 19.54], [5.568, 2.362, 23.587], [6.675, 5.891, 16.378], [0.283, 4.111, 21.636], [9.528, 7.614, 23.208], [6.409, 8.562, 12.44], [0.418, 4.289, 19.499], [3.128, 2.356, 23.642], [1.67, 9.331, 19.951], [1.285, 2.392, 19.892], [0.319, 9.365, 23.57], [5.893, 2.573, 15.514], [1.696, 9.361, 22.103], [0.285, 7.609, 21.626], [2.812, 0.614, 21.817], [3.129, 9.358, 23.628], [1.65, 5.768, 20.01], [0.387, 0.313, 19.426], [8.007, 9.56, 18.16], [5.7, 9.951, 15.524], [8.378, 5.868, 23.641], [9.531, 0.614, 23.211], [5.538, 0.621, 21.628], [1.692, 2.361, 22.116], [7.806, 7.351, 13.775], [5.567, 9.362, 23.575], [6.595, 2.374, 20.011], [6.944, 5.863, 22.112], [5.308, 4.296, 16.218], [8.059, 4.114, 21.833], [7.463, 10.039, 13.503], [3.129, 5.863, 23.639], [5.933, 7.671, 19.481], [6.946, 9.365, 22.111], [5.974, 8.36, 17.457], [8.954, 4.103, 19.216], [6.985, 1.004, 15.22], [9.012, 0.993, 19.234], [4.276, 7.608, 23.202], [1.691, 5.858, 22.115], [8.38, 9.364, 23.639], [10.389, 7.92, 16.566], [0.318, 5.865, 23.587], [6.944, 2.364, 22.118], [6.41, 4.018, 18.073], [2.853, 7.331, 12.408], [9.982, 9.377, 18.252], [1.158, 1.033, 17.685], [1.078, 3.826, 17.675], [8.369, 8.521, 16.333], [0.058, 7.038, 14.768], [8.554, 3.393, 16.78], [8.38, 2.363, 23.646], [5.567, 5.862, 23.579], [0.32, 2.36, 23.59], [2.808, 4.11, 21.83], [9.153, 4.743, 14.559], [3.501, 4.501, 12.361], [6.547, 0.703, 17.999], [4.181, 6.16, 13.198], [8.305, 1.781, 13.913], [4.275, 5.25, 14.917], [4.481, 9.426, 19.301], [4.273, 6.366, 19.257], [9.982, 4.117, 16.025], [0.63, 9.556, 15.656], [3.05, 8.345, 17.244], [8.547, 0.744, 16.57], [5.982, 3.846, 12.027], [0.544, 0.67, 10.763], [5.242, 7.734, 14.076], [3.903, 4.006, 17.655], [3.98, 2.515, 19.753], [4.438, 9.658, 17.108], [6.694, 7.745, 15.514], [2.592, 2.493, 18.127], [5.174, 0.84, 19.579], [9.423, 6.285, 13.672], [6.642, 5.723, 19.957], [0.031, 0.828, 15.964]]}, "run_times": ["melt and quench of 2 cells with the learned potential PET-MAD, 64 runs (168 atoms): 2,033 to 5,583 s each on 4 vCPUs (AMD EPYC, Intel Xeon).", "r²SCAN relaxation, 127 runs (168 atoms): 109 to 1,089 s each on 16 vCPUs (AMD EPYC, Intel Xeon).", "HSE06 single point, 3 runs (168 atoms): 490 to 1,494 s each on 16 vCPUs (AMD EPYC, Intel Xeon)."]}